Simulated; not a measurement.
{"formula": "Y8GeSb5", "space_group": "I-4", "property": "orbital make-up of the electronic states", "method": {"name": "r²SCAN+rVV10, with Löwdin's projections of the states", "program": "our DFT code", "known_error": "In our tests on 61 crystals, our DFT code and VASP agreed within 0.05 eV on a centre and 1 point on a share nine times in ten, but another choice of orbitals often changes a share by 10 to 60% of itself, and typically moves a centre by 0.1 eV, or by 0.3 for an early metal's d and 0.7 for a metal's p."}, "notes": ["Our DFT code projects the states on free atoms' orbitals, made orthogonal by Löwdin's method, and our own script averages over energy, so counts and shares are approximate.", "A shell's centre is the mean energy of the middle 80% of its filled states, over all its element's atoms, and its marks are the means around their 10% and 90% points. Its count includes its share of the bonds, so a formally empty shell has one too.", "Energies are from the Fermi level, and states are counted down to −17 eV. A shell may have gaps between its marks, so its centre is a mean and needn't be a level. Weight in a distant band can pull a mark far out, and the centre too.", "Densities of states are of both spins, and are converged to about 5%, except beside narrow peaks and in dips. Those at the Fermi level are averaged over about 0.1 eV, so beside a steep edge they take in its tail.", "The rest of the states lies in shells that aren't named, such as most elements' outer s, or in no orbital, as between the atoms. Most metals' empty p shells aren't projected on, so their neighbours' counts and shares take in part of that weight.", "The d shell of Y is wide enough to take in part of the neighbours' states, so its weight in the filled states and at the Fermi level can be too high.", "These states are calculated without spin–orbit coupling, which would split Sb 5p."], "caution": "The crystal's structure or ground state is in some doubt; see the notes after the results.", "values": {"filled_shells": {"Y 4d": {"electrons_per_atom": 2.1, "centre_eV": -2.44, "lower_mark_eV": null, "upper_mark_eV": -0.3}, "Ge 4s": {"electrons_per_atom": 1.4, "centre_eV": -8.49, "lower_mark_eV": -8.6, "upper_mark_eV": -7.5}, "Ge 4p": {"electrons_per_atom": 3.2, "centre_eV": -2.18, "lower_mark_eV": -3.8, "upper_mark_eV": -1.5}, "Sb 5s": {"electrons_per_atom": 1.5, "centre_eV": -9.92, "lower_mark_eV": -10.4, "upper_mark_eV": -8.9}, "Sb 5p": {"electrons_per_atom": 3.8, "centre_eV": -3.13, "lower_mark_eV": -4.5, "upper_mark_eV": -1.9}}, "states_at_the_fermi_level_per_eV_per_atom": 0.6, "mean_states_per_eV_per_atom_in_ranges_from_the_fermi_level": {"−1.5 to 0 eV": 0.29, "−0.3 to 0 eV": 0.44, "0 to 0.3 eV": 0.78, "0 to 1.5 eV": 0.7}, "shares_at_the_fermi_level_percent": {"Y 4d": 84, "Sb 5p": 6, "Ge 4p": 2, "the rest": 7}, "states_at_the_fermi_level_per_eV_per_atom_of_its_element": {"Y 4d": 0.88, "Ge 4s": 0.006, "Ge 4p": 0.15, "Sb 5s": 0.007, "Sb 5p": 0.11}}, "structure": {"cell": {"a": 9.087, "c": 9.22}, "sites": [["Y", "8g", 0.071, 0.1769, 0.2988], ["Y", "8g", 0.0717, 0.3081, 0.9489], ["Ge", "2a", 0, 0, 0], ["Sb", "2c", 0, 0.5, 0.25], ["Sb", "8g", 0.1203, 0.2518, 0.6229]], "relaxed_in": "r²SCAN+rVV10", "starting_structure": "a calculated one from the Alexandria database"}, "ground_state": {"method": "r²SCAN+rVV10", "program": "our DFT code", "energy_above_hull_meV_per_atom": 42, "magnetic_order": "ferromagnetic"}, "notes_on_the_results": {"notes": ["Part of Y 4d lies far down, among the s bands, which pull its lower mark down to −7.2 eV, so that isn't given as a value.", "Within 1.5 eV of the Fermi level the density of states, per eV and atom and averaged over about 0.1 eV, is highest (0.86) at +0.70 eV. Within 1.5 eV of the Fermi level it is lowest (0.028) at −0.95 eV.", "The remaining notes are on the crystal's structure and ground state.", "DFT often gives a metal weak moments that the real one lacks, so this one's may not be real."]}, "run_times": {"this_property": ["Our DFT code, r²SCAN+rVV10 single point with density of states, 2 runs (14 atoms, 6×6×6 k-mesh, 10×10×10 k-mesh for the density of states, spin-polarised): 2.2 to 3.9 min each on 16 vCPUs (AMD EPYC)."]}}